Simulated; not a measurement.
{"material": "amorphous C₄₄Si₃₆H₂₀ at 2.317 g/cm³", "nominal_atomic_percent": {"C": 44.0, "H": 20.0, "Si": 36.0}, "how_its_cells_were_made": "Learned potentials (NEPs) cooled 6 melts of about 118 atoms (starting temperature 3600 to 4000 K) at 7.9 to 34 K/ps, at the stated density. Of several coolings of each, the amorphous one of lowest energy was annealed by the learned potential PET-MAD. The amorphous ones were 6 from the NEP fitted to PBEsol. VASP, in r²SCAN+rVV10 without spin, then relaxed each glass's atoms at 0 K. Springs hindered gas molecules from forming while it was hot. The density is an input. So fast a quench leaves far more dangling bonds than a real film has, and the composition may really crystallise or unmix.", "cell": "Number 3 of 6. One cell's values scatter about the glass's.", "atoms_in_the_cell": {"C": 53, "H": 24, "Si": 43}, "structure": {"method": "A learned potential's quench, last relaxed in r²SCAN+rVV10 by our DFT code.", "cubic_cell_side_angstrom": 11.022, "positions_angstrom": {"C": [[10.82, 1.01, 5.45], [6.02, 10.91, 2.56], [1.02, 1.9, 0.99], [6.66, 4.76, 4.66], [0.94, 3.32, 0.49], [7.46, 3.91, 7.42], [0.94, 6.75, 5.17], [10.59, 1.41, 9.59], [1.85, 7.54, 2.19], [3.57, 8.43, 5.67], [0.85, 9.81, 3.87], [9.0, 0.12, 3.14], [9.64, 4.79, 5.14], [10.23, 2.73, 2.74], [7.51, 0.92, 8.61], [10.62, 6.79, 10.94], [0.75, 4.36, 1.69], [2.73, 5.52, 0.11], [9.36, 9.47, 9.39], [6.2, 3.05, 10.23], [5.68, 10.31, 5.82], [7.95, 0.73, 0.22], [1.93, 2.6, 3.46], [0.0, 4.02, 5.3], [4.08, 2.59, 1.43], [2.98, 10.74, 2.01], [10.85, 1.59, 1.87], [0.32, 10.0, 0.8], [10.52, 4.11, 2.41], [3.16, 4.16, 5.52], [4.87, 2.45, 4.23], [8.11, 1.99, 5.03], [3.93, 8.69, 4.12], [2.79, 0.31, 5.33], [6.23, 9.35, 9.65], [0.56, 4.52, 9.05], [0.78, 9.34, 6.92], [7.23, 8.39, 3.83], [3.47, 10.01, 8.19], [4.84, 0.32, 10.71], [1.89, 7.32, 8.55], [8.34, 8.89, 0.95], [10.0, 7.02, 7.7], [1.9, 4.11, 2.89], [3.44, 8.59, 10.93], [9.87, 7.45, 3.34], [4.49, 8.46, 1.12], [9.01, 3.85, 10.92], [8.95, 9.66, 6.1], [8.1, 5.86, 2.05], [7.09, 2.9, 2.2], [3.3, 2.89, 9.43], [4.71, 5.42, 2.78]], "H": [[7.88, 7.07, 9.97], [2.78, 2.08, 8.91], [6.18, 9.62, 6.52], [5.49, 2.21, 5.09], [6.15, 0.26, 5.94], [7.06, 1.7, 5.0], [4.56, 6.67, 9.34], [7.08, 4.9, 7.71], [7.91, 9.64, 6.45], [1.02, 9.74, 9.58], [10.01, 1.33, 1.18], [4.35, 7.8, 6.14], [6.01, 4.13, 10.29], [0.14, 3.78, 6.36], [7.44, 0.47, 7.62], [3.88, 3.43, 8.67], [2.15, 0.39, 10.12], [10.97, 1.33, 8.56], [6.75, 5.82, 4.94], [0.72, 4.21, 8.02], [3.27, 4.41, 6.58], [10.66, 1.52, 6.42], [5.41, 7.99, 0.76], [8.99, 6.7, 8.01]], "Si": [[3.79, 7.43, 2.66], [4.42, 9.78, 9.7], [1.88, 7.77, 6.44], [1.84, 9.25, 8.45], [8.0, 3.81, 5.67], [9.02, 0.38, 9.68], [1.59, 4.96, 4.71], [4.7, 10.39, 1.36], [1.18, 6.17, 1.01], [3.23, 6.96, 9.95], [8.51, 2.06, 3.2], [4.79, 4.36, 4.45], [2.04, 9.23, 1.11], [0.24, 6.41, 9.04], [6.68, 4.8, 2.73], [3.14, 2.21, 4.84], [0.82, 0.55, 10.74], [2.05, 4.07, 10.18], [7.74, 8.59, 10.11], [4.54, 2.17, 10.67], [10.09, 8.78, 0.06], [8.73, 8.23, 4.83], [2.56, 1.58, 1.96], [5.79, 9.57, 4.06], [10.03, 8.97, 7.58], [9.14, 5.52, 0.47], [9.11, 0.32, 5.06], [5.53, 1.87, 2.6], [9.54, 5.51, 3.32], [8.2, 7.72, 2.39], [0.65, 7.93, 3.62], [10.17, 6.46, 5.91], [0.25, 2.45, 4.33], [10.8, 10.78, 2.54], [2.75, 10.17, 3.74], [7.82, 10.62, 1.76], [3.9, 10.18, 6.42], [3.5, 4.46, 1.73], [7.07, 2.71, 8.61], [7.63, 2.66, 0.41], [6.56, 0.1, 10.05], [1.0, 10.64, 5.57], [10.56, 3.29, 10.14]]}}, "density": {"method": "It's an input.", "g_per_cm3": 2.32}, "pressure": {"method": "The static pressure at that density, in r²SCAN+rVV10 by our DFT code.", "known_error": "It was within 1.5 GPa of VASP's in 19 films. It depends on the quench, and isn't a prediction of a deposited film's stress.", "gpa": -8.1}, "thermal_conductivity": {"method": "Calculated by the harmonic theory of Allen and Feldman, in r²SCAN+rVV10 without spin, by our plane-wave PAW DFT code. That relaxed the cell's atoms again at its volume, to 0.003 eV/Å, and found its force constants by perturbation theory, at 500 eV and the k-point (¼, ¼, ¼). They were interpolated to 4×4×4 wavevectors. The long-ranged forces of the Born charges are left out in this cell, where the filled and empty levels at that k-point, which may be a defect's, lie within 0.5 eV, and the levels there are smeared by 0.05 eV. A mode's diffusivity sums its couplings to the others by the heat flux, and we gave that sum's delta function a Gaussian's standard deviation of 1.7 meV, which is four spacings of the lower half of the modes. The modes have Bose–Einstein statistics, and the structure is frozen at every temperature. Anharmonicity, the long free paths of sound waves, any electrons' heat and a film's interfaces are left out.", "known_error": "It failed its check, and can read far too low. For 17 films of silicon nitride, silicon and carbon at room temperature, it gave a median 0.7 of the measured value, and 0.4 to 1.0 for eight in ten. It told them apart no better than one constant does. Hydrogenated silicon came out at a third of the measured value, and a bulk diamond-like carbon at under a tenth. Three carbon films read 0.8 to 1.5 at room temperature, and 0.4 to 0.9 at 100 K.", "cautions": ["Some of these results are doubtful; see the notes after them."], "at_300_k_w_per_m_k": 0.953, "along_x_y_and_z_at_300_k_w_per_m_k": [1.09, 1.01, 0.761], "by_temperature_w_per_m_k": {"100 K": 0.4, "150 K": 0.616, "200 K": 0.77, "250 K": 0.877, "300 K": 0.953, "400 K": 1.05, "500 K": 1.1, "600 K": 1.13}, "notes_on_the_results": {"cautions": ["In this cell, halving or doubling the Gaussian changes the value at 100 K by 20%."]}}, "run_times": ["r²SCAN+rVV10 relaxation, perturbation theory and Allen–Feldman sums in our DFT code (120 atoms): 636 s on 16 vCPUs (AMD EPYC)."]}